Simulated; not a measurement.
{"formula": "SrPuGeO5", "space_group": "C2/c", "property": "magnetic ground state among collinear orders", "method": {"name": "r²SCAN", "program": "dft", "known_error": "On compounds of Ce, Yb and the actinides in our tests, it told rightly whether a magnet has a net moment or is an antiferromagnet in 29 of 41, and gave moments to 30 of 43 that have no magnetic order."}, "notes": ["The moments are spins alone, and a site's is that within a sphere whose radius is about 0.4 of its atom's shortest bond.", "A label such as O1 counts that element's sites, in the structure's order.", "The values with spin–orbit coupling rest on a further run, with no atom moved and the spins started along c. All the others leave it out. A small change in an actinide's spin doesn't show that the coupling matters little.", "A partly filled 5f shell has several states in r²SCAN, and a calculation can end in one that is up to 0.1 eV per atom above the lowest, with another gap and another ranking of the magnetic orders.", "The moments on plutonium are the spins alone, without the orbital moment, which opposes the spin and is usually as large or larger. The real moments on plutonium, and their order, may be quite different, or they may vanish.", "r²SCAN puts the filled 5f levels of plutonium too high and the empty ones too low, so the real gap may be much wider than r²SCAN's, as it was by 1.5 to 2 eV in our tests of three dioxides."], "caution": "Some of these results are doubtful; see the notes after them.", "values": {"magnetic_order": "ferromagnetic", "kind_of_order_is_decided_in_this_method": false, "net_moment_μB_per_formula_unit": 4.0, "magnetisation_T": 0.38, "site_moments_μB": {"Pu": 3.46, "O1": -0.07}, "with_spin_orbit": {"sizes_of_spin_moments_μB": {"Pu": 3.29}, "net_spin_moment_μB_per_formula_unit": 3.84}, "without_it_on_the_same_k_points": {"sizes_of_spin_moments_μB": {"Pu": 3.46}, "net_spin_moment_μB_per_formula_unit": 4.0}}, "structure": {"cell": {"a": 7.058, "b": 9.645, "c": 7.722, "beta": 110.85}, "sites": [["Sr", "4e", 0, 0.3391, 0.25], ["Pu", "4a", 0, 0, 0], ["Ge", "4e", 0, 0.6802, 0.25], ["O", "4e", 0, 0.0869, 0.25], ["O", "8f", 0.1152, 0.2132, 0.6297], ["O", "8f", 0.1686, 0.4334, 0.9118]], "relaxed_in": "r²SCAN", "starting_structure": "a calculated one from the Alexandria database"}, "ground_state": {"method": "r²SCAN", "program": "dft", "energy_above_hull_meV_per_atom": 74}, "notes_on_the_results": {"notes": ["By their coarse meshes of k-points, the list's energies can be several meV off.", "The magnetic order is undecided, since the lowest states are too close to rank with confidence. One of them has opposed spins and no net moment, and the values are for another.", "This is the lowest state found from ten collinear starts. The list's distances and energies, per Pu, are from rougher runs with fewer k-points, on the structure relaxed from parallel spins. With the full k-points, and relaxed only where that promised a gain, the best other state of short period (spins opposed in none of the pairs at 3.86 Å, all at 5.98 Å and none at 6.73 Å) lies 0.3 meV per Pu higher. An order that turns over less often, as with two layers up and two down, or unevenly, as with one spin in four, lies closer to parallel spins, at +0.2 meV per Pu with the full k-points, but isn't counted as the best other state. In the rougher runs, an opposed order at +0.5 meV per Pu has a gap in r²SCAN that is 0.05 eV wider than parallel spins'. The list leaves out further states, from +22 up."]}}